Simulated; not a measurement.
{"formula": "Ba2Cu2UTe5", "space_group": "C2/m", "property": "magnetic ground state among collinear orders", "method": {"name": "r²SCAN+rVV10", "program": "dft", "known_error": "On compounds of Ce, Yb and the actinides in our tests, it told rightly whether a magnet has a net moment or is an antiferromagnet in 29 of 41, and gave moments to 30 of 43 that have no magnetic order. Its competing phases and elements may have used any of our builds. Put on one zero, their energies agreed within 0.13 meV per atom in nine of ten, but about one magnetic run in fifty ended in another state."}, "notes": ["The moments are spins alone, and a site's is that within a sphere whose radius is about 0.4 of its atom's shortest bond.", "A label such as Te2 counts that element's sites, in the structure's order.", "The values with spin–orbit coupling rest on a further run, with no atom moved and the spins started along c. All the others leave it out. A small change in an actinide's spin doesn't show that the coupling matters little.", "A partly filled 5f shell has several states in r²SCAN, and a calculation can end in one that is up to 0.1 eV per atom above the lowest, with another gap and another ranking of the magnetic orders.", "The moments on uranium are the spins alone, without the orbital moment, which opposes the spin and is usually as large or larger. The real moments on uranium, and their order, may be quite different, or they may vanish."], "caution": "Some of these results are doubtful; see the notes after them.", "structure": {"cell": {"a": 14.982, "b": 4.468, "c": 10.327, "beta": 115.81}, "sites": [["Ba", "4i", 0.1748, 0, 0.7019], ["Cu", "4i", 0.4502, 0, 0.715], ["U", "2a", 0, 0, 0], ["Te", "2d", 0, 0.5, 0.5], ["Te", "4i", 0.1488, 0, 0.3146], ["Te", "4i", 0.3788, 0, 0.0627]], "relaxed_in": "r²SCAN+rVV10", "starting_structure": "a calculated one, made by putting other elements into a structure from the Materials Project or the Crystallography Open Database and relaxing it with the learned potential PET-OMat"}, "values": {"magnetic_order": "antiferromagnetic", "kind_of_order_is_decided_in_this_method": true, "net_moment_μB_per_formula_unit": 0.0, "site_moments_μB": {"U": [2.24, -2.24], "Te2": [0.05, -0.05]}, "with_spin_orbit": {"sizes_of_spin_moments_μB": {"U": 2.08}}, "without_it_on_the_same_k_points": {"sizes_of_spin_moments_μB": {"U": 2.24}}, "list_of_orders": [{"order": "the ground state's order (spins opposed in all of the U–U pairs at 4.46 Å, half at 7.82 Å and half at 10.02 Å)", "energy_meV_per_magnetic_atom": -19.7}, {"order": "spins opposed in none of the U–U pairs at 4.46 Å, none at 7.82 Å and all at 10.02 Å", "energy_meV_per_magnetic_atom": -5.4}, {"order": "spins opposed in none of the U–U pairs at 4.46 Å, all at 7.82 Å and none at 10.02 Å", "energy_meV_per_magnetic_atom": -2.8}, {"order": "spins opposed in none of the U–U pairs at 4.46 Å, all at 7.82 Å and all at 10.02 Å", "energy_meV_per_magnetic_atom": -2.6}, {"order": "parallel spins", "energy_meV_per_magnetic_atom": 0}]}, "ground_state": {"method": "r²SCAN+rVV10", "program": "dft", "energy_above_hull_meV_per_atom": 0}, "notes_on_the_results": {"notes": ["By their coarse meshes of k-points, the list's energies can be several meV off.", "Spins are opposed in all of the U–U pairs at 4.47 Å. The spins form alternating (1 1 −1) layers, 4.1 Å apart.", "This is the lowest state found from six collinear starts. The list's distances and energies, per U, are from rougher runs with fewer k-points, on the structure relaxed from parallel spins. With the two compared states relaxed and with the full k-points, this state lies 13.8 meV per U below parallel spins. The list leaves out the state without moments, which lies at +1313. In the list, the states at −5.4, −2.8, −2.6 and 0 are metals.", "The ground state's band edges weren't searched for again with spin–orbit coupling, so its gap with that may be too wide.", "In r²SCAN+rVV10, a gap as narrow as this crystal's is often half the real one, or less."]}}